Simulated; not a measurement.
{"formula": "Pd12Cu5Au", "space_group": "C2/m", "property": "Bader charges", "method": {"name": "r²SCAN, with Bader's analysis of the density", "program": "our DFT code", "known_error": "In our tests on over 100 crystals, our DFT code's and VASP's mean charges of an element differed by 0.01 e in the median, and by about 0.3 e at most, in perchlorates, where our DFT code's match a calculation with all the electrons."}, "notes": ["Sites are numbered by element in the order of the structure's list, and are given only where an element's atoms differ by 0.05 e or more.", "A Bader charge is not an oxidation state: in a salt it's usually smaller, and in an alloy it also counts how the atoms share the space.", "Our own script averages the atoms' charges, and gives any maximum of the density on a bond between two like atoms of a non-metal or metalloid to those atoms.", "Electrons between the atoms, as in an electride, count as an atom's unless the density has a maximum there.", "The values leave out spin–orbit coupling."], "structure": {"cell": {"a": 14.071, "b": 8.22, "c": 4.687, "beta": 109.03}, "sites": [["Pd", "4g", 0, 0.33, 0], ["Pd", "4h", 0, 0.159, 0.5], ["Pd", "8j", 0.1666, 0.1613, 0.9953], ["Pd", "8j", 0.1699, 0.3354, 0.4999], ["Cu", "2a", 0, 0, 0], ["Cu", "4i", 0.1656, 0, 0.4941], ["Cu", "4i", 0.3313, 0, 0.9934], ["Au", "2d", 0, 0.5, 0.5]], "relaxed_in": "r²SCAN", "starting_structure": "a calculated one from the Alexandria database"}, "values": {"mean_charges_e": {"Pd": -0.1, "Cu": 0.28, "Au": -0.21}, "charges_of_unlike_sites_e": {"Pd1": -0.06, "Pd2": -0.1, "Pd3": -0.13, "Pd4": -0.09}, "mean_basin_volumes_Å3": {"Pd": 15.2, "Cu": 11.3, "Au": 16.9}}, "ground_state": {"method": "r²SCAN", "program": "our DFT code", "energy_above_hull_meV_per_atom": 26, "magnetic_order": "none"}, "run_times": {"this_property": ["Our DFT code, r²SCAN single point with Bader charges (18 atoms, 768 k-points): 2.8 min on 16 vCPUs (Intel Xeon)."]}}